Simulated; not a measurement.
{"subject": "A step of wet etching: the Hf–O bond of Hf(OH)₃–OHf(OH)₃, attacked in water by water, with 2 further water molecules", "context": "The cluster is a free molecule that stands for one site of HfO₂, with no lattice to hold it. A metal starts with at most four neighbours here, fewer than it has in many solids, and so may react far more easily than its film. Its levels include its uptake of water, which is taken to be fast, so they aren't like for like with a nonmetal's. It can take up only the case's own few waters, which it shares with any second metal, so it may still have too few. The etchant is met in rinses and every aqueous bath. Clusters and etchants are crossed systematically, so this needn't be a workable etch, and one step's rate isn't a film's etch rate.", "cluster_smiles": "[OH][Hf]([OH])([OH])[O:2][Hf:1]([OH])([OH])[OH]", "etchant_smiles": "[OH2:3]", "numbered_atoms": "1 is the centre, 2 leaves it, and 3 or an atom like it attacks. Protons on N, O, S and halogens are free to move, so the names are of the starting forms.", "total_charge": 0, "method": {"search": "A learned potential (OrbMol-v2), with a correction for the solvent that we fitted to DFT, searched at random for the complexes, intermediates and saddles, with protons passing directly or by way of the other molecules. It kept only paths on which the named etchant breaks the named bond, though a water may bind the centre too, and which leave the cluster's other bonds whole. So an attack by another of the molecules, on another bond or on a capping group may be faster. It also left out structures with a further bridge to a metal, which can be much lower. Most of that search ran on a quicker network that we taught to copy the potential, which then refined the lowest. A second search tried more of the waters on each metal, and other ways of sharing them and their protons, at the minima and saddles of the likelier paths, and a third did so again at those that then seemed to decide the barrier. DFT converged those that seemed clearly lower, and ωB97M-V chose among them. B3LYP-D4 binds each of a metal's ligands about 10 kJ/mol more weakly than ωB97M-V. That, and its liking for H₃O⁺, were then allowed for in choosing those forms, the paths and the side wells. All structures are closed shells, so no path by way of radicals, or of the solid's own electrons and holes, was searched.", "structures_and_vibrations": "B3LYP-D4 in PySCF, in a C-PCM continuum of water with SMD's radii (but at least 2 Å for metals), then converged the lowest candidates, followed each saddle downhill to both its ends by relaxations in short steps, and gave the vibrations, by differences of its forces. Its basis is def2-SVP on H to F, and def2-TZVP on heavier atoms without the main groups' f functions, with diffuse functions on N, chalcogens and halogens. Every structure, vibration and energy here is from DFT or beyond. ", "energies": "Final energies are single points by PySCF, in the def2-TZVPD basis with density fitting, in SMD's continuum of water at 25 °C, with SMD18's radii for Br and I and at least 2 Å for each metal. Elements past Kr have def2's scalar-relativistic core potentials, and there is no other relativity, no spin–orbit coupling and no counterpoise correction. The second continuum is C-PCM, with 1.2 times the van der Waals radii (1.32 Å for H, and at least 2.4 Å for metals) and no surface tensions. The values in a vacuum are on the same structures. There most ions with two or more negative charges don't bind their last electrons, which only the basis holds in. CCSD(T) is a composite estimate of its basis limit in a vacuum, with ωB97M-V's solvation energy added: Hartree–Fock in quadruple zeta, MP2's correlation extrapolated from triple and quadruple zeta (both by PySCF), and Psi4's DLPNO-CCSD(T) less its local MP2 in triple zeta, with its normal cut-offs, but for a tight one on pairs and looser ones on triples. The bases are jun-cc-pV(n+d)Z for H, B to F and Al to Cl, cc-pwCVnZ for the d block, and aug-cc-pwCVnZ less its highest diffuse shell for the heavier p block, with core potentials from Cu on. The d block's outer cores and the heavier p block's d shells are correlated, and other cores are frozen. On 14 small reactions of ours, the local approximation was 0.014 eV (0.6% of their mean size) from canonical CCSD(T) on average, and at most 0.04 eV (3%), and bound every complex a little too weakly.", "charges_and_bond_orders": "Charges, Wiberg's bond orders (both in intrinsic atomic orbitals) and frontier levels are ωB97M-V's in SMD. Atoms are numbered by their lines in that point's own structure, and angles are in degrees.", "free_energies": "A free energy adds to each method's energy the zero-point and thermal terms of a rigid rotor and harmonic oscillator, with Grimme's free-rotor entropy for soft modes, at 1 mol/L. Each state is the lowest arrangement that was found for it, with no symmetry number or entropy of conformers, so values are for one bond. Changes of conformer and of hydrogen bonds, the moves of protons away from an intermediate's centre or within the reactants' and products' complexes, and a metal's uptake of water are all taken to be fast.", "barriers_and_rates": "The barrier is the largest rise in free energy along the path, from the separate reactants, their complex, or any intermediate that is reached before that rise's top. B3LYP-D4, with estimated thermal terms, judges which minima off the path are so reached. But where such a minimum seemed deep enough to raise the barrier, and its way in lay within about 30 kJ/mol of that top, ωB97M-V at 25 °C settles it for all methods. Every method's barrier is along the path that is lowest by ωB97M-V, which needn't be its own lowest. Rates are Eyring's, with no tunnelling or recrossing. The continuum is that of pure water at 25 °C at every temperature, which is a rough stand-in for a hot or concentrated bath, and its own entropy is counted in the energy. Bringing molecules together costs a gas's entropy here, so a barrier from the separate reactants probably grows too fast with temperature, by roughly 15 kJ/mol in 100 K, and these rates give no reliable activation energy."}, "known_errors": "These calculations missed their check against measurements, in every method. On 31 measured rates of molecules in water, ωB97M-V's barriers are 13 kJ/mol (17%) off on average, which is over a hundredfold in rate. It orders 49 of 53 clearly different pairs of molecules' rates rightly, but its differences are about as far off as the measured ones are large. Against 19 etch rates of Si, Ge and their compounds, each taken as one site's barrier, it's 27 kJ/mol (30%) off, and orders only 16 of 21 clear pairs rightly, so it doesn't predict selectivities. Its 22 activation energies are 30 kJ/mol (51%) too low on average. No molecule tested an oxidation, fluoride's attack on Si, or any bond of Si or Ge but Si–O, and nothing tested HfO₂, ZrO₂, a low-k film or any III–V compound but AlN. For metals, ωB97M-V's barriers are 15 kJ/mol (29%) too low on average for eight exchanges on dissolved Al and Ga. Against nine etch rates of metals' oxides they are 44 (54%) too low, and order only 8 of 14 clear pairs rightly. In our own tests, three new searches in place of the one, with an earlier and less thorough way of following them up, moved 102 barriers by 4 kJ/mol (6%) on average, 13 of them by over 10, and by at most 26. Converging and vibrating the structures again in a triple-zeta basis on every atom moved 21 smaller cases' barriers by 1.2 kJ/mol (1.4%) on average, and by at most 4. The forces leave out the grid's response. Adding it, on a finer grid, moved 34 structures' free energies by 0.3 kJ/mol on average (0.4% of a typical barrier), and by at most 3.", "separate_reactants": {"about": "The zero of every level is the cluster alone at 1 mol/L, and the etchant together with its waters at 18.4 mol/L, which is pure water's 55.3 shared among such clusters, each in the continuum. Its metal has taken up no more water there, so the other levels include any that it then binds.", "cluster": {"centre": "Hf6", "centre's_charge": 1.86, "centre's_neighbours": [{"atoms": "Hf6–O5", "group": "O(Hf), which leaves", "length_ang": 1.968, "bond_order": 0.92, "charge": -0.86, "hydrogen_bonds_accepted": 0}, {"atoms": "Hf6–O7", "group": "OH", "length_ang": 1.984, "bond_order": 0.88, "charge": -0.87, "hydrogen_bonds_accepted": 0, "angle_from_the_leaving_atom": 113}, {"atoms": "Hf6–O8", "group": "OH", "length_ang": 2.009, "bond_order": 0.8, "charge": -0.87, "hydrogen_bonds_accepted": 1, "angle_from_the_leaving_atom": 103}, {"atoms": "Hf6–O9", "group": "OH", "length_ang": 1.998, "bond_order": 0.85, "charge": -0.88, "hydrogen_bonds_accepted": 0, "angle_from_the_leaving_atom": 109}], "highest_filled_eV": -10.87, "lowest_empty_eV": 0.514}, "etchant_with_its_waters": {"molecules": "3 H₂O", "highest_filled_eV": -11.383}}, "mechanism": "hydrolysis, in which the metal's uptake of water isn't counted as a step of its own", "lowest_path_found": [{"point": "the reactants' complex", "molecules": "Hf₂H₁₂O₁₀", "free_energy_at_25_C_kJ_per_mol": {"ωB97M-V": -83.2, "PBE0-D3(BJ)": -61.8, "r²SCAN-D4": -79.4, "LC-ωPBE-D3(BJ)": -79.2, "ωB97M-V in C-PCM": -123.6}, "energy_without_thermal_terms_by_ωB97M-V_kJ_per_mol": -148.3, "centre": "Hf6", "centre's_charge": 1.78, "centre's_neighbours": [{"atoms": "Hf6–O5", "group": "OH(Hf), which leaves", "length_ang": 2.194, "bond_order": 0.44, "charge": -0.82, "hydrogen_bonds_accepted": 0}, {"atoms": "Hf6–O7", "group": "OH", "length_ang": 2.058, "bond_order": 0.68, "charge": -0.86, "hydrogen_bonds_accepted": 1, "angle_from_the_leaving_atom": 83}, {"atoms": "Hf6–O8", "group": "OH", "length_ang": 2.055, "bond_order": 0.68, "charge": -0.86, "hydrogen_bonds_accepted": 1, "angle_from_the_leaving_atom": 84}, {"atoms": "Hf6–O9", "group": "OH", "length_ang": 2.023, "bond_order": 0.8, "charge": -0.9, "hydrogen_bonds_accepted": 0, "angle_from_the_leaving_atom": 84}, {"atoms": "Hf6–O12", "group": "OH", "length_ang": 1.968, "bond_order": 0.96, "charge": -0.82, "hydrogen_bonds_accepted": 0, "angle_from_the_leaving_atom": 178}], "imaginary_modes_counted_as_real_per_cm": ["22i"]}, {"point": "saddle 1", "what": "Between the two ends of its descents, Hf6–O5 breaks.", "unstable_mode_per_cm": "95i", "that_mode_mostly_changes": ["O5–Hf6"], "free_energy_at_25_C_kJ_per_mol": {"ωB97M-V": -29.9, "PBE0-D3(BJ)": -17.1, "r²SCAN-D4": -33.1, "LC-ωPBE-D3(BJ)": -27.6, "ωB97M-V in C-PCM": -50.4}, "energy_without_thermal_terms_by_ωB97M-V_kJ_per_mol": -92.8, "centre": "Hf6", "centre's_charge": 1.78, "centre's_neighbours": [{"atoms": "Hf6–O5", "group": "OH(Hf), which leaves", "length_ang": 3.234, "bond_order": 0.06, "charge": -0.86, "hydrogen_bonds_accepted": 0}, {"atoms": "Hf6–O7", "group": "OH", "length_ang": 2.079, "bond_order": 0.63, "charge": -0.86, "hydrogen_bonds_accepted": 1, "angle_from_the_leaving_atom": 72}, {"atoms": "Hf6–O8", "group": "OH", "length_ang": 2.016, "bond_order": 0.81, "charge": -0.89, "hydrogen_bonds_accepted": 0, "angle_from_the_leaving_atom": 65}, {"atoms": "Hf6–O9", "group": "OH", "length_ang": 2.002, "bond_order": 0.87, "charge": -0.86, "hydrogen_bonds_accepted": 0, "angle_from_the_leaving_atom": 173}, {"atoms": "Hf6–O10", "group": "OH", "length_ang": 2.01, "bond_order": 0.84, "charge": -0.87, "hydrogen_bonds_accepted": 0, "angle_from_the_leaving_atom": 84}, {"atoms": "Hf6–O12", "group": "OH₂", "length_ang": 2.273, "bond_order": 0.34, "charge": -0.72, "hydrogen_bonds_accepted": 0, "angle_from_the_leaving_atom": 91}]}, {"point": "the products' complex", "molecules": "2 HfH₆O₅", "free_energy_at_25_C_kJ_per_mol": {"ωB97M-V": -30.6, "PBE0-D3(BJ)": -22.1, "r²SCAN-D4": -34.3, "LC-ωPBE-D3(BJ)": -29.1, "ωB97M-V in C-PCM": -54.2}, "energy_without_thermal_terms_by_ωB97M-V_kJ_per_mol": -94.0, "centre": "Hf6", "centre's_charge": 1.81, "centre's_neighbours": [{"atoms": "Hf6–O5", "group": "OH(Hf), which leaves", "length_ang": 3.939, "bond_order": 0, "charge": -0.86, "hydrogen_bonds_accepted": 1}, {"atoms": "Hf6–O7", "group": "OH", "length_ang": 2.06, "bond_order": 0.67, "charge": -0.86, "hydrogen_bonds_accepted": 1}, {"atoms": "Hf6–O8", "group": "OH", "length_ang": 1.993, "bond_order": 0.87, "charge": -0.9, "hydrogen_bonds_accepted": 0}, {"atoms": "Hf6–O9", "group": "OH", "length_ang": 2.027, "bond_order": 0.8, "charge": -0.9, "hydrogen_bonds_accepted": 0}, {"atoms": "Hf6–O10", "group": "OH", "length_ang": 2.013, "bond_order": 0.84, "charge": -0.88, "hydrogen_bonds_accepted": 0}, {"atoms": "Hf6–O12", "group": "OH₂", "length_ang": 2.272, "bond_order": 0.35, "charge": -0.73, "hydrogen_bonds_accepted": 0}]}], "barrier": {"at_25_C_kJ_per_mol": {"ωB97M-V": 53.3, "PBE0-D3(BJ)": 44.7, "r²SCAN-D4": 46.2, "LC-ωPBE-D3(BJ)": 51.6, "ωB97M-V in C-PCM": 73.2}, "range_over_the_methods_kJ_per_mol": 28.5, "that_range_as_percent_of_ωB97M-V's_barrier": 54, "by_ωB97M-V_it_runs": "from the reactants' complex to saddle 1", "its_parts_by_ωB97M-V_kJ_per_mol": {"energy_in_a_vacuum": 75.9, "the_continuum": -20.4, "zero_point_energy": -3.3, "thermal_enthalpy": -1.7, "minus_T_times_entropy": 2.8}, "the_same_rise_by_the_structures'_B3LYP-D4_kJ_per_mol": 45.5}, "rates": [{"celsius": 25, "barrier_by_ωB97M-V_kJ_per_mol": 53.3, "log10_of_the_rate_per_second_in_pure_water": {"ωB97M-V": 3.5, "PBE0-D3(BJ)": 5.0, "r²SCAN-D4": 4.7, "LC-ωPBE-D3(BJ)": 3.8, "ωB97M-V in C-PCM": 0.0}}, {"celsius": 80, "barrier_by_ωB97M-V_kJ_per_mol": 53.8, "log10_of_the_rate_per_second_in_pure_water": {"ωB97M-V": 4.9, "PBE0-D3(BJ)": 6.2, "r²SCAN-D4": 5.9, "LC-ωPBE-D3(BJ)": 5.1, "ωB97M-V in C-PCM": 2.0}}, {"celsius": 160, "barrier_by_ωB97M-V_kJ_per_mol": 54.8, "log10_of_the_rate_per_second_in_pure_water": {"ωB97M-V": 6.3, "PBE0-D3(BJ)": 7.4, "r²SCAN-D4": 7.2, "LC-ωPBE-D3(BJ)": 6.5, "ωB97M-V in C-PCM": 3.9}}], "net_reaction": {"about": "That bond's reaction with the neutral reagent, between separate molecules in the continuum with no explicit water, each at 1 mol/L but for water, which is pure. Against eight measured equilibria, ωB97M-V's net reactions are 28 kJ/mol (109%) too favourable for the four in which HF replaces a borate's OH, and 6 (47%) off on average for the rest.", "smiles": "O + [OH][Hf]([OH])([OH])[O][Hf]([OH])([OH])[OH] >> [OH][Hf]([OH])([OH])[OH] + [OH][Hf]([OH])([OH])[OH]", "free_energy_at_25_C_kJ_per_mol": {"ωB97M-V": 4.7, "PBE0-D3(BJ)": 6.4, "r²SCAN-D4": 6.4, "LC-ωPBE-D3(BJ)": 4.1, "CCSD(T)": 12.6, "ωB97M-V in C-PCM": 1.8}, "energy_without_thermal_terms_by_ωB97M-V_kJ_per_mol": 36.6}, "starts_in_the_search": 11469, "series": ["M(OH)₃–OM(OH)₃, in which what changes is the element M", "Hf(OH)₃ bound to a metal through O, in which what changes is the group that leaves", "Hf(OH)₃–OHf(OH)₃ with each etchant"], "structures_ang": {"the separate cluster": ["O -1.800 1.002 2.934", "Hf -0.548 -0.175 1.911", "O -1.511 -1.560 0.855", "O 0.728 -0.978 3.224", "O 0.408 0.819 0.498", "Hf 0.603 0.547 -1.441", "O 2.437 0.015 -1.981", "O -0.698 -0.933 -1.832", "O 0.066 2.229 -2.377", "H -2.575 1.449 2.565", "H -1.360 -1.530 -0.115", "H 1.362 -1.684 3.034", "H 3.184 -0.222 -1.414", "H -0.691 -1.492 -2.621", "H 0.396 2.512 -3.241"], "the reactants' complex": ["O -1.058 1.635 2.795", "Hf -0.262 1.749 0.943", "O 1.313 0.239 1.651", "O 1.125 3.172 1.308", "O -1.162 -0.074 0.178", "Hf -0.503 -1.882 -0.876", "O 0.056 -0.540 -2.334", "O 0.742 -2.111 0.742", "O -2.438 -2.449 -0.710", "O 0.830 1.566 -1.050", "O -1.734 2.868 0.142", "O 0.138 -3.474 -1.838", "H -0.647 1.150 3.523", "H 1.174 -0.714 1.330", "H 1.842 3.458 0.727", "H 0.584 -0.850 -3.084", "H 1.433 -2.787 0.722", "H -2.723 -3.302 -1.067", "H 1.795 1.658 -1.057", "H 0.457 -4.247 -2.311", "H 0.597 0.765 -1.627", "H -1.700 3.822 -0.013", "H -2.102 -0.114 0.414", "H 2.243 0.462 1.494"], "saddle 1": ["O -3.906 -0.507 0.721", "Hf -2.151 0.388 0.339", "O -1.010 0.855 1.984", "O -2.901 2.222 0.059", "O -1.176 0.269 -1.422", "Hf 1.961 0.144 -0.649", "O 1.157 -1.752 -0.368", "O 1.178 1.998 -0.777", "O 3.874 0.285 -0.075", "O 2.215 -0.158 -2.620", "O -1.210 -1.659 0.616", "O 1.468 0.256 1.567", "H -4.048 -1.463 0.682", "H -1.107 1.738 2.369", "H -2.519 3.034 -0.297", "H 1.168 -2.349 -1.130", "H 0.243 2.033 -1.033", "H 4.605 0.092 -0.678", "H 2.419 -0.997 -3.055", "H 1.681 -0.524 2.104", "H -0.256 -1.753 0.257", "H -1.244 -2.089 1.484", "H -0.945 -0.561 -1.859", "H 0.503 0.501 1.783"], "the products' complex": ["O -3.966 -0.568 0.894", "Hf -2.328 0.500 0.443", "O -0.948 0.798 1.934", "O -3.225 2.280 0.607", "O -1.627 0.752 -1.437", "Hf 2.171 0.001 -0.709", "O 1.190 -1.784 -0.395", "O 1.047 1.569 -1.208", "O 3.998 0.391 0.076", "O 2.808 -0.485 -2.556", "O -1.306 -1.526 0.272", "O 1.547 0.347 1.449", "H -4.061 -1.516 0.725", "H -1.032 1.601 2.469", "H -2.925 3.173 0.393", "H 1.269 -2.459 -1.086", "H 0.084 1.392 -1.324", "H 4.787 0.273 -0.473", "H 3.418 -1.198 -2.788", "H 1.882 -0.259 2.127", "H -0.328 -1.633 0.011", "H -1.481 -2.173 0.973", "H -1.538 0.011 -2.054", "H 0.564 0.513 1.658"]}, "run_times": ["search by a learned potential (OrbMol-v2) plus a model of solvation (24 atoms): 619 s on 32 vCPUs (Intel Xeon).", "convergence of saddles, with the descents to their ends, by B3LYP-D4 in C-PCM water, in PySCF (24 atoms): 885 s on 8 vCPUs (AMD EPYC).", "relaxation of the lowest candidates by B3LYP-D4 in C-PCM water, in PySCF, 3 runs (15 to 24 atoms): 427 to 545 s each on 8 vCPUs (AMD EPYC).", "search by a learned potential (OrbMol-v2) plus a model of solvation, 5 runs (9 to 24 atoms): 87 to 695 s each on 16 vCPUs (AMD EPYC).", "vibrations by B3LYP-D4 in C-PCM water, in PySCF, 4 runs (15 to 24 atoms): 311 to 1,024 s each on 16 vCPUs (AMD EPYC, Intel Xeon).", "def2-TZVPD single points in PySCF, in four functionals in SMD water, and in ωB97M-V also in C-PCM and a vacuum, 7 runs (3 to 24 atoms): 18 to 1,616 s each on 4 vCPUs (AMD EPYC).", "relaxation of the lowest candidates by B3LYP-D4 in C-PCM water, in PySCF, 3 runs (3 to 9 atoms): 17 to 189 s each on 4 vCPUs (AMD EPYC).", "vibrations by B3LYP-D4 in C-PCM water, in PySCF, 3 runs (3 to 9 atoms): 7 to 174 s each on 4 vCPUs (AMD EPYC, Intel Xeon).", "search by a learned potential (OrbMol-v2) plus a model of solvation, 2 runs (3 to 9 atoms): 10 to 290 s each on 4 vCPUs (AMD EPYC)."]}